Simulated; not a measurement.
{"formula": "ZrFe2GeC", "space_group": "Cmcm", "property": "band gap", "method": {"name": "HSE06, without phonons or spin–orbit coupling", "program": "dft", "known_error": "In our tests HSE06 closed several narrow gaps, of up to 0.3 eV, and an optical one of 0.75 eV. A zero can also be false where the real crystal has a lower symmetry."}, "notes": ["The remaining notes are on the crystal's structure and ground state.", "r²SCAN puts the magnetic metals Cr, Fe and Co too low in energy beside many of their compounds, so one that has been made can seem unstable, most of all where that element is among its competing phases.", "r²SCAN can give a metal moments that are too large, or that the real one lacks, and can choose the wrong order."], "values": {"band_gap_eV": 0.0}, "structure": {"cell": {"a": 3.44, "b": 10.885, "c": 7.023}, "sites": [["Zr", "4c", 0, 0.4656, 0.25], ["Fe", "8f", 0, 0.1617, 0.0527], ["Ge", "4c", 0, 0.7408, 0.25], ["C", "4a", 0, 0, 0]], "relaxed_in": "r²SCAN", "starting_structure": "a calculated one from the Alexandria database"}, "ground_state": {"method": "r²SCAN", "program": "dft", "energy_above_hull_meV_per_atom": 131, "band_gap_eV": 0.0, "magnetic_order": "antiferromagnetic"}, "notes_on_the_results": {"notes": ["The valence and conduction bands overlap, by at least 0.49 eV."]}, "run_times": {"this_property": ["HSE06 single point with band energies (20 atoms, 72 k-points, bands at 8 k-points, spin-polarised): 2.6 min on 16 vCPUs (AMD EPYC).", "HSE06 single point (20 atoms, 72 k-points, spin-polarised): 1.7 min on 16 vCPUs (AMD EPYC).", "Together these used 70 vCPU-minutes."]}}